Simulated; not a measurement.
{"formula": "MgIrGa3", "space_group": "P2_1/m", "property": "Mössbauer parameters", "of": {"nucleus": "193Ir"}, "method": {"name": "r²SCAN", "program": "dft", "known_error": "These runs use's own PAW data, which differ from the ground state's."}, "notes": ["Spin–orbit coupling is left out, which can move the gradients at and beside Ir. In our tests it moved some heavy elements' by next to nothing, and Bi's in Bi₂Se₃ by over half."], "structure": {"cell": {"a": 6.558, "b": 3.396, "c": 7.965, "beta": 107.94}, "sites": [["Mg", "2e", 0.1717, 0.25, 0.1687], ["Ir", "2e", 0.4813, 0.25, 0.7475], ["Ga", "2e", 0.0795, 0.25, 0.6515], ["Ga", "2e", 0.6624, 0.25, 0.5001], ["Ga", "2e", 0.6795, 0.25, 0.0808]], "relaxed_in": "r²SCAN", "starting_structure": "a calculated one from the Alexandria database"}, "values": {"sites": {"Ir": {"isomer_shift_mm_per_s": 0.02, "quadrupole_splitting_mm_per_s": 3.62, "Vzz_1e21_V_per_m2": 22.5, "asymmetry": 0.5, "Vzz_axis": "along b"}}}, "ground_state": {"method": "r²SCAN", "program": "dft", "energy_above_hull_meV_per_atom": 107, "magnetic_order": "none"}, "notes_on_the_results": {"notes": ["The parameters are for atoms at rest. Velocities are for the γ ray of 73 keV. The splitting has the sign of eQVzz, for the ground level's tabulated quadrupole moment Q of +751 mb (Stone, IAEA, INDC(NDS)-0833, 2021).", "By Löwdin's projections in the DFT code, Ir's d orbitals hold 8.24 electrons, and dxy + dx²−y² − (dxz + dyz)/2 − dz² is −0.04, with z along the axis of Vzz. These counts move charge from anions to cations, so they compare only between sites with like neighbours, and to about 0.03 electron. A positive imbalance makes Vzz more positive, but uneven p orbitals, which aren't counted, often outweigh it.", "The isomer shift is against Ir metal, from the density at the nucleus by a straight line that is fitted to the measured shifts of 7 sites. So few sites make the known error itself unsure, and five of them are complex ions, which we calculated in salts of our own choice."]}, "run_times": {"this_property": ["r²SCAN single point with electric field gradients (10 atoms, 2,304 k-points): 74 s on 16 vCPUs (Intel Xeon).", "r²SCAN single point with electric field gradients on a coarser k-mesh as a check (10 atoms, 1,120 k-points): 98 s on 4 vCPUs (Intel Xeon).", "r²SCAN single point (10 atoms, 540 k-points): 11 s on 16 vCPUs (AMD EPYC).", "Together these used 29 vCPU-minutes."]}}